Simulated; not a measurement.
{"material": "amorphous Si₆₄Zn₁₄Ca₁₁P₁₁ oxide", "family": "silicate glasses and oxynitrides", "design": {"base": "Si", "second": "Zn", "second_percent": 14, "third": "Ca", "third_percent": 11, "fourth": "P", "fourth_percent": 11, "nitrogen": 0}, "nominal_atomic_percent": {"Ca": 3.92, "O": 64.35, "P": 3.92, "Si": 22.82, "Zn": 4.99}, "method": "One cell of this glass, which learned potentials quenched from the melt and DFT then relaxed. One cell's values scatter about the glass's. Springs kept the hot anions from pairing. So fast a quench leaves more disorder than a real glass has, and the composition may really crystallise or unmix. VASP then calculated the cells in r²SCAN+rVV10 at one k-point, without spin. A cell counts as relaxed if no force is over 0.15 eV/Å. A learned potential proposes how the ions follow a strain or a field, and directions in which it slides are pinned. That can leave one cell's modulus a fifth too high. The moduli are Voigt's averages, an upper bound. Neighbours are counted within 1.32 times the cation's usual distance to its three nearest anions, and their means are over the cations. The mean bond length averages each kind of bond's median. The formation energy is from the elements' crystals and molecules, whose runs had their own cutoff and k-meshes, with no correction. The electrons' responses are plain r²SCAN's. The spectrum is of independent electrons on a finer mesh, with the empty bands raised by HSE06's shift. Tauc's line is fitted where α is 30,000 to 200,000 per cm, and no gap is given where it ends well below the cells' lowest transitions. The index is at 633 nm, from ε∞ in a finite field, with that spectrum's dispersion.", "check_against_measurements": {"summary": "Against measurements on dense films and bulk glasses of oxides and oxynitrides, this method's mean error, and its root-mean-square error in a change, were: density 1% low and 5% (45 cases); Young's modulus 18% low and 21% (29 cases); index 1% high and 3% (34 cases); dielectric constant κ 3% low and 37% (76 cases); Tauc gap 13% low and 23% (31 cases, and 1 with no value). Over amorphous materials of all sorts, they were 1% high and 2% for 50 bond lengths, and 1% high and 13% for 53 coordination numbers. No formation energy or thermal conductivity was compared.", "properties": {"density": {"bar": "met", "least_change_taken_as_resolved": "12%"}, "Young's modulus": {"bar": "missed, with an error in a change of 21% (23% among films), against a bar of 11% and 64% for predicting no change", "least_change_taken_as_resolved": "26%"}, "refractive index": {"bar": "missed, with an error in a change of 4.1% among films, against a bar of 3.5% and 19% for predicting no change", "least_change_taken_as_resolved": "7%"}, "dielectric constant κ": {"bar": "missed, with an error in a change of 37% (45% among films), against a bar of 15% and 90% for predicting no change", "least_change_taken_as_resolved": "57%"}, "Tauc gap": {"bar": "missed, with an error in a change of 23%, against a bar of 9% and 39% for predicting no change", "least_change_taken_as_resolved": "26%"}, "mean bond length": {"bar": "missed, with an error in a change of 2.7% among films, against a bar of 2% and 22% for predicting no change", "least_change_taken_as_resolved": "4%"}, "mean coordination number": {"bar": "missed, with an error in a change of 13% (15% among films), against a bar of 10% and 69% for predicting no change", "least_change_taken_as_resolved": "17%"}}}, "atoms_in_the_cell": {"Ca": 4, "O": 65, "P": 4, "Si": 23, "Zn": 5}, "density_g_per_cm3": 2.744, "mean_coordination": 4.083, "mean_bond_length_angstrom": 1.752, "formation_energy_ev_per_atom": -2.797, "static_dielectric_constant": 6.141, "refractive_index": 1.557, "tauc_gap_ev": 5.815, "electronic_dielectric_constant": 2.392, "hse06_gap_between_levels_at_gamma_ev": 5.131, "failures": ["It gave no elastic constants. They came out unstable, which this method's noise can cause."], "structure_from_the_learned_potential": {"cubic_cell_side_angstrom": 11.168, "positions_angstrom": {"Ca": [[9.235, 2.469, 2.549], [3.014, 1.191, 1.954], [1.086, 10.248, 10.004], [9.385, 9.691, 4.441]], "O": [[9.802, 0.792, 9.273], [9.265, 2.027, 0.51], [2.216, 5.916, 0.315], [10.615, 6.763, 2.023], [9.766, 0.213, 2.85], [9.182, 4.93, 8.764], [5.814, 2.372, 5.311], [3.065, 4.424, 4.569], [1.413, 10.886, 7.639], [0.27, 9.433, 5.512], [9.467, 7.509, 4.276], [9.519, 7.459, 9.632], [2.568, 3.233, 0.401], [7.172, 2.484, 3.243], [2.656, 7.423, 6.134], [4.415, 1.635, 11.085], [7.427, 1.816, 9.833], [1.084, 0.342, 2.629], [1.781, 7.778, 2.889], [4.366, 7.47, 9.986], [1.513, 7.079, 9.045], [10.932, 10.804, 0.57], [6.071, 5.835, 8.883], [4.421, 8.86, 5.018], [11.081, 5.587, 10.514], [10.017, 4.854, 3.656], [5.279, 6.78, 6.478], [8.208, 8.799, 7.787], [5.009, 4.314, 6.908], [4.219, 6.592, 4.057], [5.639, 4.377, 3.844], [5.67, 10.716, 3.801], [5.549, 8.877, 8.06], [0.881, 8.047, 0.284], [5.93, 9.462, 10.538], [0.597, 6.016, 5.383], [3.993, 10.355, 1.961], [8.534, 5.706, 0.039], [8.29, 10.725, 10.892], [10.09, 0.101, 6.704], [9.79, 4.416, 6.18], [4.379, 4.857, 10.606], [3.481, 9.89, 9.313], [6.137, 6.412, 0.425], [2.013, 0.975, 10.801], [6.596, 10.507, 1.614], [1.964, 4.42, 7.14], [5.442, 8.475, 2.482], [3.763, 4.964, 2.06], [7.899, 8.312, 0.749], [3.28, 2.465, 6.208], [5.591, 2.033, 7.858], [6.777, 9.786, 5.896], [0.786, 3.417, 4.992], [6.946, 11.036, 8.228], [7.473, 5.393, 6.778], [9.742, 6.844, 7.132], [3.015, 2.58, 9.115], [8.303, 1.924, 7.379], [10.945, 9.303, 2.509], [8.027, 6.246, 2.438], [4.599, 2.239, 3.115], [10.805, 9.141, 8.095], [10.958, 2.457, 7.617], [4.494, 11.161, 6.253]], "P": [[5.824, 2.78, 3.787], [5.383, 10.006, 2.427], [3.091, 2.011, 10.531], [11.002, 10.879, 2.063]], "Si": [[7.219, 9.719, 0.292], [1.147, 6.654, 10.522], [7.638, 6.712, 0.936], [4.776, 8.974, 9.509], [9.816, 1.384, 7.745], [3.233, 4.705, 0.554], [9.029, 5.367, 7.206], [8.753, 1.1, 10.527], [9.489, 6.386, 3.171], [10.913, 4.706, 5.052], [4.128, 7.361, 5.536], [5.295, 10.19, 5.306], [5.957, 5.555, 7.288], [5.267, 6.148, 10.252], [0.497, 7.97, 1.887], [6.876, 9.624, 7.526], [2.246, 3.677, 5.732], [0.16, 10.201, 6.916], [4.17, 5.022, 3.602], [7.035, 1.473, 8.318], [9.587, 8.084, 8.157], [4.867, 2.726, 6.598], [9.577, 5.868, 10.023]], "Zn": [[3.609, 8.042, 2.668], [1.027, 7.798, 4.87], [1.388, 2.87, 8.303], [3.296, 10.741, 7.595], [1.615, 6.288, 7.333]]}}, "structure_relaxed_by_dft": {"cubic_cell_side_angstrom": 11.161, "positions_angstrom": {"Ca": [[9.231, 2.491, 2.524], [3.045, 1.143, 1.968], [1.069, 10.243, 9.992], [9.402, 9.695, 4.422]], "O": [[9.803, 0.776, 9.244], [9.32, 2.033, 0.489], [2.211, 5.91, 0.297], [10.604, 6.745, 2.015], [9.784, 0.239, 2.837], [9.16, 4.928, 8.756], [5.811, 2.384, 5.3], [3.056, 4.409, 4.563], [1.415, 10.903, 7.63], [0.283, 9.43, 5.497], [9.506, 7.511, 4.28], [9.527, 7.451, 9.628], [2.558, 3.229, 0.372], [7.17, 2.499, 3.238], [2.634, 7.419, 6.136], [4.397, 1.607, 11.116], [7.446, 1.822, 9.825], [1.108, 0.296, 2.599], [1.775, 7.786, 2.878], [4.341, 7.474, 9.995], [1.482, 7.077, 9.02], [10.911, 10.792, 0.555], [6.065, 5.863, 8.872], [4.388, 8.874, 5.018], [11.07, 5.567, 10.507], [10.006, 4.845, 3.652], [5.262, 6.79, 6.468], [8.188, 8.767, 7.794], [5.009, 4.315, 6.91], [4.181, 6.597, 4.054], [5.625, 4.384, 3.835], [5.656, 10.718, 3.805], [5.529, 8.879, 8.07], [0.87, 8.038, 0.273], [5.922, 9.456, 10.545], [0.597, 5.994, 5.377], [4.001, 10.273, 1.975], [8.524, 5.708, 0.052], [8.286, 10.729, 10.887], [10.09, 0.113, 6.676], [9.774, 4.404, 6.174], [4.379, 4.85, 10.588], [3.467, 9.907, 9.337], [6.127, 6.426, 0.426], [2.002, 0.955, 10.825], [6.596, 10.499, 1.628], [1.959, 4.403, 7.145], [5.497, 8.451, 2.533], [3.747, 4.959, 2.051], [7.906, 8.316, 0.753], [3.279, 2.457, 6.215], [5.6, 2.03, 7.853], [6.755, 9.763, 5.898], [0.782, 3.395, 4.989], [6.962, 11.024, 8.224], [7.466, 5.414, 6.761], [9.754, 6.835, 7.127], [3.023, 2.502, 9.111], [8.299, 1.928, 7.36], [10.912, 9.296, 2.488], [8.016, 6.259, 2.456], [4.608, 2.238, 3.109], [10.792, 9.149, 8.071], [10.953, 2.474, 7.608], [4.493, 0.02, 6.261]], "P": [[5.824, 2.793, 3.782], [5.406, 9.972, 2.45], [3.08, 1.983, 10.547], [10.999, 10.868, 2.043]], "Si": [[7.218, 9.722, 0.295], [1.137, 6.649, 10.504], [7.626, 6.717, 0.95], [4.758, 8.979, 9.52], [9.814, 1.389, 7.723], [3.228, 4.7, 0.542], [9.018, 5.367, 7.195], [8.775, 1.099, 10.514], [9.487, 6.382, 3.175], [10.901, 4.684, 5.048], [4.106, 7.369, 5.533], [5.278, 10.195, 5.313], [5.949, 5.57, 7.278], [5.258, 6.155, 10.246], [0.488, 7.961, 1.877], [6.866, 9.609, 7.528], [2.243, 3.665, 5.732], [0.171, 10.208, 6.899], [4.151, 5.028, 3.594], [7.041, 1.471, 8.314], [9.585, 8.078, 8.15], [4.868, 2.724, 6.598], [9.565, 5.858, 10.021]], "Zn": [[3.612, 8.079, 2.671], [1.016, 7.78, 4.856], [1.408, 2.829, 8.289], [3.304, 10.793, 7.631], [1.586, 6.273, 7.317]]}}, "run_times": ["melt and quench on the learned potential PET-MAD-S 1.6 (with VASP's single points, to correct its pressure), 6 runs (101 atoms): 3,363 to 9,725 s each on 4 vCPUs (AMD EPYC, Intel Xeon).", "r²SCAN+rVV10 relaxation in VASP, 6 runs (101 atoms): 469 to 3,201 s each on 16 vCPUs (AMD EPYC, Intel Xeon).", "r²SCAN response to a field in VASP, 4 runs (101 atoms): 1,365 to 2,714 s each on 16 vCPUs (AMD EPYC).", "r²SCAN response to a field in VASP (again, by damped steps, as the Born charges had missed their sum rule), 2 runs (101 atoms): 2,842 to 3,633 s each on 16 vCPUs (AMD EPYC).", "r²SCAN+rVV10 force constants in VASP, 4 runs (101 atoms): 1,068 to 1,928 s each on 16 vCPUs (AMD EPYC).", "r²SCAN+rVV10 elastic constants in VASP, 5 runs (101 atoms): 1,802 to 3,283 s each on 16 vCPUs (AMD EPYC, Intel Xeon).", "HSE06 levels in VASP, 4 runs (101 atoms): 153 to 247 s each on 16 vCPUs (AMD EPYC, Intel Xeon).", "r²SCAN optical spectrum in VASP, 4 runs (101 atoms): 639 to 1,029 s each on 16 vCPUs (AMD EPYC).", "r²SCAN+rVV10 elastic constants in VASP, with no result: 3,248 s on 16 vCPUs (AMD EPYC)."]}